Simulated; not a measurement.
{"formula": "La2Cu3AuAl4", "space_group": "P-4m2", "property": "electric field gradients and quadrupole couplings", "method": {"name": "r²SCAN", "program": "dft", "known_error": "These runs use's own PAW data, which differ from the ground state's."}, "notes": ["The gradients are for atoms at rest. Vzz is the tensor's principal value of largest size. A coupling is the size of eQVzz/h, for the isotope's tabulated quadrupole moment Q (Stone, IAEA, INDC(NDS)-0833, 2021). A site's number counts its element's sites in the structure's order.", "Spin–orbit coupling is left out, which can move the gradients at and beside Au. In our tests it moved some heavy elements' by next to nothing, and Bi's in Bi₂Se₃ by over half."], "values": {"sites": {"La": {"Vzz_1e21_V_per_m2": 5.25, "asymmetry": 0.05, "isotope": "139La", "quadrupole_coupling_size_MHz": 26.2, "highest_NQR_line_MHz": 5.6}, "Cu1": {"Vzz_1e21_V_per_m2": -1.54, "asymmetry": 0.0, "isotope": "63Cu", "quadrupole_coupling_size_MHz": 8.19, "highest_NQR_line_MHz": 4.09}, "Cu2": {"Vzz_1e21_V_per_m2": 1.01, "asymmetry": 0.14, "isotope": "63Cu", "quadrupole_coupling_size_MHz": 5.39, "highest_NQR_line_MHz": 2.7}, "Au": {"Vzz_1e21_V_per_m2": -12.2, "asymmetry": 0.0, "Vzz_axis": "along c", "isotope": "197Au", "quadrupole_coupling_size_MHz": 161, "highest_NQR_line_MHz": 80.4}, "Al1": {"Vzz_1e21_V_per_m2": -0.92, "asymmetry": 0.0, "isotope": "27Al", "quadrupole_coupling_size_MHz": 3.27, "highest_NQR_line_MHz": 0.982}, "Al2": {"Vzz_1e21_V_per_m2": -0.9, "asymmetry": 0.0, "isotope": "27Al", "quadrupole_coupling_size_MHz": 3.21, "highest_NQR_line_MHz": 0.962}, "Al3": {"Vzz_1e21_V_per_m2": -0.39, "asymmetry": 0.07, "isotope": "27Al", "quadrupole_coupling_size_MHz": 1.38, "highest_NQR_line_MHz": 0.414}}}, "structure": {"cell": {"a": 4.317, "c": 10.308}, "sites": [["La", "2g", 0, 0.5, 0.2518], ["Cu", "1a", 0, 0, 0], ["Cu", "2g", 0, 0.5, 0.6262], ["Au", "1b", 0.5, 0.5, 0], ["Al", "1c", 0.5, 0.5, 0.5], ["Al", "1d", 0, 0, 0.5], ["Al", "2g", 0, 0.5, 0.8674]], "relaxed_in": "r²SCAN", "starting_structure": "a calculated one from the Alexandria database"}, "ground_state": {"method": "r²SCAN", "program": "dft", "energy_above_hull_meV_per_atom": 48, "magnetic_order": "none"}, "notes_on_the_results": {"notes": ["By Löwdin's projections in the DFT code, Au's d orbitals hold 9.56 electrons, and dxy + dx²−y² − (dxz + dyz)/2 − dz² is +0.02, with z along the axis of Vzz. These counts move charge from anions to cations, so they compare only between sites with like neighbours, and to about 0.03 electron. A positive imbalance makes Vzz more positive, but uneven p orbitals, which aren't counted, often outweigh it.", "The gradient at Au is less sure than the known error says. Those of linear gold(I) were 11 to 38% too small, and those of square-planar gold(III) up to 1.9 mm/s off, most of all where the measured one is near zero.", "At La, Cu1, Cu2, Al1, Al2 and Al3, a coarser mesh of k-points may change the gradient by up to a quarter, or by 0.04 × 10²¹ V/m² where it is small."]}, "run_times": {"this_property": ["r²SCAN single point with electric field gradients (10 atoms, 2,048 k-points): 2.9 min on 4 vCPUs (Intel Xeon).", "r²SCAN single point with electric field gradients on a coarser k-mesh as a check (10 atoms, 968 k-points): 82 s on 4 vCPUs (Intel Xeon).", "r²SCAN single point (10 atoms, 486 k-points): 38 s on 4 vCPUs (AMD EPYC).", "Together these used 20 vCPU-minutes."]}}